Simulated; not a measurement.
{"formula": "Hf3Pd12In", "space_group": "P4/mmm", "property": "relaxed structure and formation energy", "method": {"name": "r²SCAN", "program": "dft", "known_error": "On alloys and other crystals with few anions or none in our tests, it missed measured formation enthalpies by 0.05 eV per atom and volumes by 1.5% on average. Its competing phases and elements may have used any of our builds. Put on one zero, their energies agreed within 0.13 meV per atom in nine of ten, but about one magnetic run in fifty ended in another state."}, "notes": ["A learned potential took the relaxation's first steps, and DFT finished it. No distortion of lower symmetry was looked for, except any that an order of spins or orbitals brings, so the crystal may be unstable against one.", "The values with spin–orbit coupling rest on a further run, with no atom moved. All the others leave it out.", "The hull is built from a list of measured and predicted phases of these elements, in the same method. Most of those were relaxed by a learned potential and then loosely by DFT, which in a few left the potential's cell as it was.", "In our tests the cohesive energies of 22 transition metals missed by 0.4 eV per atom on average, and a compound carries its elements' errors in proportion.", "The states at the Fermi level are averaged over about 0.1 eV.", "A label such as Hf1 counts that element's sites, in the structure's order.", "The formation energy is relative to hcp Hf, fcc Pd (ferromagnetic in r²SCAN, unlike the real metal; the moments lower that metal by about 10 meV per Pd atom) and tetragonal In.", "Our list of phases has no other structure of this formula, so none was compared."], "values": {"formation_energy_eV_per_atom": -0.81, "energy_above_hull_meV_per_atom": 0, "cohesive_energy_eV_per_atom": 5.23, "band_gap_eV": 0.0, "states_at_fermi_level_per_eV_per_atom": 0.13, "unenhanced_sommerfeld_coefficient_mJ_per_K2_per_mol_of_atoms": 0.31, "density_g_per_cm3": 12.64, "volume_Å3_per_atom": 15.83, "magnetic_order": "none", "formation_energy_with_spin_orbit_eV_per_atom": -0.809, "band_gap_with_spin_orbit_eV": 0.0, "states_at_fermi_level_with_spin_orbit_per_eV_per_atom": 0.13, "dimensions_of_bonding": 3, "is_polar": false, "nearest_neighbours_Å": {"Hf–Pd": 2.75, "Pd–Pd": 2.8, "Pd–In": 2.82}, "neighbours": {"Hf1 and Hf2": "12 Pd at 2.75 to 2.86 Å [cuboctahedron]", "Pd1, Pd3 and Pd4": "8 Pd at 2.80 to 2.82 Å and 4 Hf at 2.81 to 2.86 Å [cuboctahedron]", "Pd2": "4 In at 2.82 Å and 8 Pd at 2.86 Å [cuboctahedron]", "Pd5": "2 Hf at 2.75 Å, 8 Pd (2 at 2.80, 4 at 2.82 and 2 at 2.86 Å) and 2 In at 2.86 Å [cuboctahedron]", "In": "12 Pd (4 at 2.82 and 8 at 2.86 Å) [cuboctahedron]"}, "shortest_distances_of_other_pairs_Å": {"Hf–In": 3.95, "Hf–Hf": 3.98, "In–In": 3.98}, "lowest_mixture_of_other_formulas": [{"formula": "Hf4Pd15In", "space_group": "P4/mmm", "share_of_atoms": 0.625, "formation_energy_eV_per_atom": -0.826, "structure_is_by_analogy": true}, {"formula": "Hf2Pd9In", "space_group": "P4/mmm", "share_of_atoms": 0.375, "formation_energy_eV_per_atom": -0.78, "structure_is_from": "Alexandria"}], "energy_above_that_mixture_meV_per_atom": -1}, "structure": {"cell": {"a": 3.983, "c": 15.96}, "sites": [["Hf", "1a", 0, 0, 0], ["Hf", "2g", 0, 0, 0.2526], ["Pd", "1c", 0.5, 0.5, 0], ["Pd", "1d", 0.5, 0.5, 0.5], ["Pd", "2h", 0.5, 0.5, 0.2477], ["Pd", "4i", 0, 0.5, 0.1238], ["Pd", "4i", 0, 0.5, 0.3714], ["In", "1b", 0, 0, 0.5]], "relaxed_in": "r²SCAN", "before_relaxation": {"source": "a guess, made by putting other elements into another crystal's structure, and relaxing or resizing it with learned potentials", "space_group": "P4/mmm", "cell": {"a": 3.983, "c": 15.976}, "sites": [["Hf", "1a", 0, 0, 0], ["Hf", "2g", 0, 0, 0.2512], ["Pd", "1c", 0.5, 0.5, 0], ["Pd", "1d", 0.5, 0.5, 0.5], ["Pd", "2h", 0.5, 0.5, 0.2473], ["Pd", "4i", 0, 0.5, 0.1235], ["Pd", "4i", 0, 0.5, 0.3708], ["In", "1b", 0, 0, 0.5]]}}, "notes_on_the_results": {"notes": ["The relaxed crystal is itself among the listed phases, one built by analogy with a form of Hf₃Pt₁₂In.", "No lower state came from starting with parallel spins."]}, "run_times": {"relaxation_and_ground_state": ["The learned potential PET-MAD, first guess at the structure, which DFT may not use (16 atoms): 16 s on 4 vCPUs (AMD EPYC).", "r²SCAN single point, 2 runs (16 atoms): 8 s (243 k-points, light settings) and 22 s (32 k-points, spin-polarised) on 4 vCPUs.", "r²SCAN single point, 3 runs (16 atoms): from 18 s to 45 s (both of those: 243 k-points, spin-polarised, light settings) on 16 vCPUs (Intel Xeon), summing to 90 s.", "r²SCAN relaxation (16 atoms, 196 k-points, 5 steps): 18 s on 16 vCPUs (Intel Xeon).", "r²SCAN single point with band energies (16 atoms, 196 k-points, bands at 111 k-points): 23 s on 16 vCPUs (Intel Xeon).", "r²SCAN single point with density of states (16 atoms, 98 k-points, 784-point k-mesh for the density of states): 18 s on 16 vCPUs (Intel Xeon).", "r²SCAN+SOC single point with density of states (16 atoms, 98 k-points, 784-point k-mesh for the density of states): 35 s on 16 vCPUs (AMD EPYC).", "Together these used 52 vCPU-minutes."]}}